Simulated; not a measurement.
{"formula": "ZnIn2S4", "space_group": "P-3m1", "property": "Bader charges", "method": {"name": "r²SCAN+rVV10, with Bader's analysis of the density", "program": "our DFT code", "known_error": "In our tests on over 100 crystals, our DFT code's and VASP's mean charges of an element differed by 0.01 e in the median, and by about 0.3 e at most, in perchlorates, where our DFT code's match a calculation with all the electrons."}, "notes": ["Sites are numbered by element in the order of the structure's list, and are given only where an element's atoms differ by 0.05 e or more.", "A Bader charge is not an oxidation state: in a salt it's usually smaller, and in an alloy it also counts how the atoms share the space.", "Our own script averages the atoms' charges, and gives any maximum of the density on a bond between two like atoms of a non-metal or metalloid to those atoms."], "caution": "The crystal's structure or ground state is in some doubt; see the notes after the results.", "values": {"mean_charges_e": {"Zn": 0.97, "In": 1.37, "S": -0.93}, "charges_of_unlike_sites_e": {"In1": 1.43, "In2": 1.3, "S1": -0.87, "S2": -0.9, "S3": -0.98, "S4": -0.96}, "mean_basin_volumes_Å3": {"Zn": 12.6, "In": 17.2, "S": 28.7}}, "structure": {"cell": {"a": 3.883, "c": 24.777}, "sites": [["Zn", "2d", "1/3", "2/3", 0.0421], ["In", "2c", 0, 0, 0.2316], ["In", "2d", "1/3", "2/3", 0.6068], ["S", "2d", "1/3", "2/3", 0.1836], ["S", "2d", "1/3", "2/3", 0.4388], ["S", "2d", "1/3", "2/3", 0.703], ["S", "2d", "1/3", "2/3", 0.9384]], "relaxed_in": "r²SCAN+rVV10", "starting_structure": "a calculated one from the Materials Project"}, "ground_state": {"method": "r²SCAN+rVV10", "program": "our DFT code", "energy_above_hull_meV_per_atom": 83, "magnetic_order": "none"}, "notes_on_the_results": {"notes": ["The remaining notes are on the crystal's structure and ground state.", "The crystal's relaxation moved far from the starting structure.", "The crystal lies 83 meV per atom above another structure of this formula, one from the Materials Project in space group Fd-3m.", "At its size, the gap in r²SCAN+rVV10 is typically 20 to 40% too narrow, by our tests, and can be under half the real one."]}, "run_times": {"this_property": ["Our DFT code, r²SCAN+rVV10 single point with Bader charges (14 atoms, 144 k-points): 26 s on 4 vCPUs (AMD EPYC)."]}}